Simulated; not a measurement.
{"formula": "Rb2KNpF6", "space_group": "P2_1/c", "property": "relaxed structure and formation energy", "method": {"name": "r²SCAN", "program": "dft", "known_error": "On compounds of Pa to Cm in our tests, with or without rVV10, it missed over 50 measured formation enthalpies by 0.07 to 0.08 eV per atom and 147 volumes by 2.2% on average."}, "notes": ["A learned potential took the relaxation's first steps, and DFT finished it. No distortion of lower symmetry was looked for, except any that an order of spins or orbitals brings, so the crystal may be unstable against one.", "The values with spin–orbit coupling rest on a further run, with no atom moved and the spins started along c. All the others leave it out. With Pa to Cm we haven't tested the coupling's effect on the formation energy against measurement, and it can differ much between functionals and between programs.", "The hull is built from a list of measured and predicted phases of these elements, in the same method. Most of those were relaxed by a learned potential and then loosely by DFT, which in a few left the potential's cell as it was.", "In our tests the cohesive energies of Th to Cm missed by up to 1 eV per atom.", "A label such as F1 counts that element's sites, in the structure's order.", "The formation energy is relative to bcc Rb, bcc K, α-Np and F₂ molecules.", "Our list of phases has no other structure of this formula, so none was compared.", "A partly filled 5f shell has several states in r²SCAN, and a calculation can end in one that is up to 0.1 eV per atom above the lowest, with another gap and another ranking of the magnetic orders.", "The moments on neptunium are the spins alone, without the orbital moment, which opposes the spin and is usually as large or larger. The real moments on neptunium, and their order, may be quite different, or they may vanish.", "Neptunium has no stable isotope, so this crystal is radioactive.", "With spin–orbit coupling a gap in r²SCAN is usually too narrow, so it needn't be nearer the real one than the gap without.", "r²SCAN can choose the wrong magnetic order, or give one to a crystal that really has none."], "caution": "Some of these results are doubtful; see the notes after them.", "values": {"formation_energy_eV_per_atom": -3.398, "energy_above_hull_meV_per_atom": 46, "cohesive_energy_eV_per_atom": 4.6, "band_gap_eV": 1.21, "gap_is_direct": true, "least_direct_gap_eV": 1.21, "density_g_per_cm3": 4.44, "volume_Å3_per_atom": 21.0, "magnetic_order": "ferromagnetic", "kind_of_order_is_decided_in_this_method": false, "net_moment_μB_per_formula_unit": 4.0, "formation_energy_with_spin_orbit_eV_per_atom": -3.37, "band_gap_with_spin_orbit_eV": 0.88, "dimensions_of_bonding": 3, "is_polar": false, "nearest_neighbours_Å": {"Np–F": 2.31, "K–F": 2.6, "Rb–F": 2.8}, "neighbours": {"Rb": "8 F at 2.80 to 3.62 Å [1 more F at 3.92 Å]", "K": "6 F (2 at 2.60 and 4 at 2.64 Å) [KF₆ octahedron, angles 85 to 95°]", "Np": "6 F (4 at 2.31 and 2 at 2.32 Å) [NpF₆ octahedron, angles 86 to 94°]", "F1": "1 Np at 2.31 Å, 1 K at 2.60 Å and 3 Rb (1 at 2.80, 1 at 3.05 and 1 at 3.31 Å)", "F2": "1 Np at 2.32 Å, 1 K at 2.64 Å and 3 Rb (1 at 2.80, 1 at 2.94 and 1 at 3.62 Å)", "F3": "1 Np at 2.31 Å, 1 K at 2.64 Å and 2 Rb at 2.82 and 2.86 Å"}, "shortest_distances_of_other_pairs_Å": {"Rb–K": 3.81, "Rb–Np": 3.89}, "lowest_mixture_of_other_formulas": [{"formula": "RbNpF4", "space_group": "Pnma", "share_of_atoms": 0.6, "formation_energy_eV_per_atom": -3.808, "structure_is_from": "Alexandria"}, {"formula": "KF", "space_group": "Fm-3m", "share_of_atoms": 0.2, "formation_energy_eV_per_atom": -2.929, "structure_is_from": "the Materials Project"}, {"formula": "RbF", "space_group": "Fm-3m", "share_of_atoms": 0.2, "formation_energy_eV_per_atom": -2.87, "structure_is_from": "the Materials Project"}], "energy_above_that_mixture_meV_per_atom": 46}, "structure": {"cell": {"a": 6.586, "b": 6.79, "c": 11.29, "beta": 123.7}, "sites": [["Rb", "4e", 0.2213, 0.0513, 0.744], ["K", "2a", 0, 0, 0], ["Np", "2d", 0.5, 0, 0.5], ["F", "4e", 0.1706, 0.1911, 0.448], ["F", "4e", 0.2397, 0.7322, 0.4304], ["F", "4e", 0.3739, 0.0493, 0.266]], "relaxed_in": "r²SCAN", "before_relaxation": {"source": "a calculated one from the Alexandria database", "space_group": "P2_1/c", "cell": {"a": 6.636, "b": 6.853, "c": 11.494, "beta": 124.69}, "sites": [["Rb", "4e", 0.2327, 0.0503, 0.7476], ["K", "2a", 0, 0, 0], ["Np", "2d", 0.5, 0, 0.5], ["F", "4e", 0.1723, 0.1853, 0.452], ["F", "4e", 0.2591, 0.7257, 0.4388], ["F", "4e", 0.3732, 0.0451, 0.2694]]}}, "notes_on_the_results": {"notes": ["The lowest orders that were compared lie within 1 meV per magnetic atom of each other, so in this method the crystal would order only below about 10 K, if at all, unless other pairs of spins couple more strongly.", "The magnetic order is undecided, since the lowest states are too close to rank with confidence.", "The gap depends on the order: in r²SCAN and on the same k-points, another state, with opposed spins and no net moment, has a gap that is 0.06 eV wider.", "The band gap is direct, at Γ. Both edges of the gap belong to the majority spin. r²SCAN puts the filled 5f levels of neptunium too high and the empty ones too low, so the real gap may be much wider than r²SCAN's, as it was by 1.5 to 2 eV in our tests of three dioxides."]}, "run_times": {"relaxation_and_ground_state": ["The learned potential PET-OMat, first guess at the structure, which DFT may not use (20 atoms): 11 s on 4 vCPUs (AMD EPYC).", "r²SCAN single point, 5 runs (20 atoms, 24 k-points, spin-polarised): from 38 s (light settings) to 9.8 min on 4 vCPUs (Intel Xeon), summing to 14 min.", "r²SCAN single point, 9 runs (spin-polarised): from 16 s (40 atoms, 12 k-points, light settings) to 2.4 min (20 atoms, 96 k-points) on 16 vCPUs, summing to 7.7 min.", "r²SCAN relaxation (20 atoms, 48 k-points, spin-polarised, 8 steps): 6.2 min on 16 vCPUs (Intel Xeon).", "r²SCAN single point with band energies, 3 runs (20 atoms, spin-polarised): from 41 s (96 k-points, bands at 29 k-points) to 53 s (96 k-points, bands at 78 k-points) on 16 vCPUs, summing to 2.3 min.", "r²SCAN+SOC single point with band energies, 2 runs (20 atoms, 18 k-points): 6.9 min (bands at 12 k-points) and 22 min (with a search for the band edges over many further k-points) on 16 vCPUs (Intel Xeon).", "Together these used 13 vCPU-hours."]}}